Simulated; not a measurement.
{"formula": "NaRa4CuO4(CO3)2", "space_group": "I-42m", "property": "relaxed structure and formation energy", "method": {"name": "r²SCAN", "program": "dft", "known_error": "On oxides and halides in our tests, it missed measured formation enthalpies by 0.07 eV per atom and volumes by 1% on average."}, "notes": ["A learned potential took the relaxation's first steps, and DFT finished it. No distortion of lower symmetry was looked for, except any that an order of spins or orbitals brings, so the crystal may be unstable against one.", "The values with spin–orbit coupling rest on a further run, with no atom moved. All the others leave it out.", "The hull is built from a list of measured and predicted phases of these elements, in the same method. Most of those were relaxed by a learned potential and then loosely by DFT, which in a few left the potential's cell as it was.", "In our tests the cohesive energies of 22 transition metals missed by 0.4 eV per atom on average, and a compound carries its elements' errors in proportion.", "A label such as O1 counts that element's sites, in the structure's order.", "Our list of phases has no other structure of this formula, so none was compared.", "Nearly all the compounds of Ra from which the hull is built are copies of like elements' compounds, so a missing competing phase is likelier than usual.", "Radium has no stable isotope, so this crystal is radioactive.", "In our tests on oxides and fluorides of Cu or Ag that is beyond divalent, the gap in r²SCAN was typically 45 to 65% narrower than HSE06's, which may itself be too wide."], "structure": {"cell": {"a": 5.943, "c": 15.809}, "sites": [["Na", "2a", 0, 0, 0], ["Ra", "8h", 0, 0.5, 0.1186], ["Cu", "2b", 0, 0, 0.5], ["C", "4e", 0, 0, 0.2286], ["O", "4e", 0, 0, 0.1462], ["O", "8i", 0.134, 0.134, 0.2676], ["O", "8i", 0.2202, 0.2202, 0.5015]], "relaxed_in": "r²SCAN", "before_relaxation": {"source": "a guess, made by putting other elements into another crystal's structure, with its cell estimated from like compounds, by learned potentials and a fit to DFT's volumes", "space_group": "I-42m", "cell": {"a": 5.959, "c": 15.893}, "sites": [["Na", "2a", 0, 0, 0], ["Ra", "8h", 0, 0.5, 0.1175], ["Cu", "2b", 0, 0, 0.5], ["C", "4e", 0, 0, 0.2308], ["O", "4e", 0, 0, 0.1486], ["O", "8i", 0.1335, 0.1335, 0.2701], ["O", "8i", 0.2235, 0.2235, 0.502]]}}, "values": {"formation_energy_eV_per_atom": -2.22, "energy_above_hull_meV_per_atom": 0, "cohesive_energy_eV_per_atom": 5.25, "band_gap_eV": 1.44, "gap_is_direct": false, "least_direct_gap_eV": 1.98, "density_g_per_cm3": 6.99, "volume_Å3_per_atom": 15.51, "magnetic_order": "none", "formation_energy_with_spin_orbit_eV_per_atom": -2.218, "band_gap_with_spin_orbit_eV": 1.44, "least_direct_gap_with_spin_orbit_eV": 1.92, "dimensions_of_bonding": 3, "is_polar": false, "nearest_neighbours_Å": {"C–O": 1.28, "Cu–O": 1.85, "Na–O": 2.31, "Ra–O": 2.81}, "neighbours": {"Na": "6 O (2 at 2.31 and 4 at 2.35 Å) [NaO₆ octahedron]", "Ra": "10 O at 2.81 to 3.30 Å", "Cu": "4 O at 1.85 Å [CuO₄ square]", "C": "3 O (2 at 1.28 and 1 at 1.30 Å)", "O1": "1 C at 1.30 Å, 1 Na at 2.31 Å and 4 Ra at 3.00 Å", "O2": "1 C at 1.28 Å and 4 Ra (2 at 2.93 and 2 at 3.30 Å)", "O3": "1 Cu at 1.85 Å, 1 Na at 2.35 Å and 4 Ra (2 at 2.81 and 2 at 2.84 Å)"}, "shortest_distances_of_other_pairs_Å": {"Ra–C": 3.44, "Na–Ra": 3.51, "Ra–Cu": 3.51, "Ra–Ra": 3.75}, "lowest_mixture_of_other_formulas": [{"formula": "RaCO3", "space_group": "Pnma", "share_of_atoms": 0.463, "formation_energy_eV_per_atom": -2.386, "structure_is_by_analogy": true}, {"formula": "NaRa2Cu3O6", "space_group": "Fmmm", "share_of_atoms": 0.222, "formation_energy_eV_per_atom": -1.612, "structure_is_by_analogy": true}, {"formula": "RaO", "space_group": "Fm-3m", "share_of_atoms": 0.148, "formation_energy_eV_per_atom": -2.527, "structure_is_by_analogy": true}, {"formula": "Na2CO3", "space_group": "C2/m", "share_of_atoms": 0.111, "formation_energy_eV_per_atom": -1.875, "structure_is_from": "the Materials Project"}, {"formula": "RaO2", "space_group": "I4/mmm", "share_of_atoms": 0.056, "formation_energy_eV_per_atom": -1.966, "structure_is_by_analogy": true}], "energy_above_that_mixture_meV_per_atom": -65}, "notes_on_the_results": {"notes": ["Through its 6 O, Na shares faces with 8 Ra, and corners with 4 Cu and 2 C. Through its 10 O, Ra shares faces with 2 Na and 6 Ra, edges with 2 Cu and 2 C, and corners with 10 Ra and 2 C. Through its 4 O, Cu shares edges with 8 Ra, and corners with 4 Na. Through its 3 O, C shares edges with 4 Ra, and corners with 1 Na and 4 Ra.", "The formation energy is relative to bcc Na, bcc Ra, fcc Cu, graphite and O₂ molecules.", "The relaxed crystal is itself among the listed phases, one built by analogy with a form of NaBa₄CuC₂O₁₀.", "No moments survive from a start with parallel spins.", "The band gap is indirect, from the zone-boundary point k = (0, 0, 1) to the zone-boundary point k = (0.5, 0.5, 0.5). The least direct gap lies at the zone-boundary point k = (0.5, 0.5, 0). Here k is in the reciprocal axes of the conventional cell."]}, "run_times": {"relaxation_and_ground_state": ["The learned potential PET-MAD, first guess at the structure, which DFT may not use (18 atoms): 12 s on 4 vCPUs (Intel Xeon).", "r²SCAN single point, 3 runs (18 atoms): from 42 s (32 k-points) to 1.7 min (32 k-points, spin-polarised) on 4 vCPUs (Intel Xeon), summing to 3.7 min.", "r²SCAN relaxation (18 atoms, 32 k-points, 8 steps): 3.8 min on 4 vCPUs (Intel Xeon).", "r²SCAN single point with band energies, 2 runs (18 atoms, 32 k-points): 63 s (bands at 20 k-points) and 1.7 min (bands at 41 k-points) on 4 vCPUs (Intel Xeon).", "r²SCAN+SOC single point with band energies (18 atoms, 32 k-points, bands at 12 k-points): 45 s on 16 vCPUs (AMD EPYC).", "Together these used 54 vCPU-minutes."]}}